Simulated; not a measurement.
{"formula": "NH4CuPO4·H2O", "space_group": "P2_1/c", "property": "effective masses", "method": {"name": "r²SCAN+rVV10 without spin–orbit coupling or phonons, as the bare bands' conductivity masses, averaged over each edge's carriers at 300 K", "program": "The DFT code and BoltzTraP2 26.3.1", "known_error": "We have no test on magnets or on bands as narrow as its electrons' and holes', whose masses depend strongly on the functional, and whose real carriers often hop as small polarons."}, "notes": ["The layers lie in the bc plane.", "A carrier's mass is the harmonic mean over directions.", "The distance to the next band is the least at one k-point, among the states within 0.1 eV of the edge.", "The masses are averaged over magnetic domains.", "A density-of-states mass is that of one band with both spins which would hold as many carriers.", "The moments are held in their order, which a real crystal may have lost at 300 K. Another order, even of nearly the same energy, can halve or double a heavy mass.", "Values are capped at 50 mₑ. A heavier mass is only rough, and the interpolation's noise can make it far too light.", "Coordinates of k are in the reciprocal axes of the conventional cell.", "The remaining notes are on the crystal's structure and ground state.", "Without a U, the gap in r²SCAN+rVV10 of a compound with moments on an open d shell can be several times too narrow.", "r²SCAN+rVV10 can choose the wrong magnetic order, or give one to a crystal that really has none."], "caution": "Some of these results are doubtful; see the notes after them.", "structure": {"cell": {"a": 8.582, "b": 7.471, "c": 7.341, "beta": 94.84}, "sites": [["N", "4e", 0.0303, 0.2291, 0.0303], ["H", "4e", 0.0305, 0.6788, 0.8962], ["H", "4e", 0.0428, 0.6755, 0.5754], ["H", "4e", 0.0715, 0.1263, 0.1174], ["H", "4e", 0.1257, 0.2121, 0.4793], ["H", "4e", 0.2931, 0.0648, 0.6821], ["H", "4e", 0.2912, 0.564, 0.3515], ["Cu", "4e", 0.4609, 0.1902, 0.9305], ["P", "4e", 0.3109, 0.5471, 0.8311], ["O", "4e", 0.1385, 0.551, 0.7578], ["O", "4e", 0.2712, 0.0618, 0.8134], ["O", "4e", 0.3324, 0.1063, 0.4755], ["O", "4e", 0.351, 0.7269, 0.928], ["O", "4e", 0.4184, 0.5053, 0.6789]], "relaxed_in": "r²SCAN+rVV10", "starting_structure": "a calculated one from the Materials Project"}, "values": {"electron_mass_mₑ": "over 50", "electron_masses_by_direction_mₑ": {"at 9° from [101]": "over 50", "along b": "over 50", "at 18° from [10−1]": "over 50"}, "electron_mass_within_layers_mₑ": "over 50", "electron_density_of_states_mass_mₑ": 13, "effective_density_of_conduction_states_at_300_K_per_cm3": 1.2e+21, "conduction_bottom_at": "near k = (0.39, 0.26, 0.34)", "distance_to_the_next_conduction_band_of_its_spin_eV": 0.05, "distance_to_the_conduction_bottom_of_the_other_spin_eV": 0.08, "hole_mass_mₑ": 28, "hole_masses_by_direction_mₑ": {"along b": 12, "normal to the ab plane": "over 50", "along a": "over 50"}, "hole_mass_within_layers_mₑ": 19, "hole_density_of_states_mass_mₑ": 12, "effective_density_of_valence_states_at_300_K_per_cm3": 1.1e+21, "valence_top_at": "zone-boundary point k = (0, 0, 0.5)", "distance_to_the_next_valence_band_of_its_spin_eV": 0.01, "distance_to_the_valence_top_of_the_other_spin_eV": 0.03}, "ground_state": {"method": "r²SCAN+rVV10", "program": "dft", "energy_above_hull_meV_per_atom": 0, "magnetic_order": "ferrimagnetic", "kind_of_order_is_decided_in_this_method": false}, "notes_on_the_results": {"notes": ["Electrons, whose edge lies at a point near k = (0.39, 0.26, 0.34): 81 mₑ at 9° from [101], 86 along b and 110 at 18° from [10−1], with a harmonic mean of 91. Within the layers the mass runs from 86 mₑ along b to 100 along c, with a harmonic mean of 94. Their density-of-states mass, that of one band with both spins which would hold as many carriers as all their valleys do, is 13.0 mₑ. At the edge's own wavevector, the next band of its spin lies 0.11 eV higher. Among the states within 0.1 eV of the edge, that vertical distance falls to about 0.05 eV. The other spin's edge lies about 0.08 eV higher.", "Holes, whose edge lies at the zone-boundary point k = (0, 0, 0.5): 11.9 mₑ along b, 50 normal to the ab plane and 320 along a, with a harmonic mean of 28.1. Within the layers the mass runs from 11.9 mₑ along b to 51 along c, with a harmonic mean of 19.3, or 19.2 with the heavier counted as 50. Their density-of-states mass, that of one band with both spins which would hold as many carriers as all their valleys do, is 12.2 mₑ. At the edge's own wavevector, the next band of its spin lies 0.13 eV lower. Among the states within 0.1 eV of the edge, that vertical distance falls to about 0.01 eV. The other spin's edge lies about 0.03 eV lower.", "HSE06 puts the conduction bottom at zone-boundary point k = (0.5, 0.5, −0.5), so the electrons' masses may differ from these.", "HSE06 puts the valence top at zone-boundary point k = (0.5, 0, −0.5), so the holes' masses may differ from these.", "The gap of these bands, 1.84 eV, is well under HSE06's, 4.25, but HSE06 can overstate the gaps of such compounds, so either may be the nearer.", "The remaining notes are on the crystal's structure and ground state.", "The magnetic order is undecided, since the lowest states are too close to rank with confidence."]}, "run_times": {"this_property": ["r²SCAN+rVV10 single point with band energies, 5 runs (56 atoms, 90 k-points, spin-polarised): from 81 s (bands at 2 k-points) to 6.5 min (bands at 320 k-points) on 16 vCPUs (AMD EPYC), summing to 21 min.", "BoltzTraP2, band interpolation and Boltzmann transport (56 atoms, 14 bands, 329 irreducible k-points): 4 s on 4 vCPUs (AMD EPYC).", "Together these used 5.7 vCPU-hours."]}}